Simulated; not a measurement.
{"formula": "Cm2O2(CO3)", "space_group": "Cmcm", "property": "relaxed structure and formation energy", "method": {"name": "r²SCAN", "program": "dft", "known_error": "On compounds of Pa to Cm in our tests, with or without rVV10, it missed over 50 measured formation enthalpies by 0.07 to 0.08 eV per atom and 147 volumes by 2.2% on average."}, "notes": ["DFT took every step of the relaxation. No distortion of lower symmetry was looked for, except any that an order of spins or orbitals brings, so the crystal may be unstable against one.", "The values with spin–orbit coupling rest on a further run, with no atom moved and the spins started along c. All the others leave it out. With Pa to Cm we haven't tested the coupling's effect on the formation energy against measurement, and it can differ much between functionals and between programs.", "The hull is built from a list of measured and predicted phases of these elements, in the same method. Most of those were relaxed by a learned potential and then loosely by DFT, which in a few left the potential's cell as it was.", "In our tests the cohesive energies of Th to Cm missed by up to 1 eV per atom.", "The density takes Cm's mass number as 247.", "A label such as O1 counts that element's sites, in the structure's order.", "Nearly all the compounds of Cm from which the hull is built are copies of like elements' compounds, so a missing competing phase is likelier than usual.", "Curium has no stable isotope, so this crystal is radioactive.", "Its gap is called direct or indirect in the zone of the magnetic cell, which is twice as large as the crystal's primitive cell and folds its bands.", "The gap in r²SCAN is typically 20 to 30% too narrow, by our tests.", "With spin–orbit coupling a gap in r²SCAN is usually too narrow, so it needn't be nearer the real one than the gap without.", "r²SCAN can choose the wrong magnetic order, or give one to a crystal that really has none."], "caution": "Some of these results are doubtful; see the notes after them.", "values": {"formation_energy_eV_per_atom": -2.864, "energy_above_hull_meV_per_atom": 0, "cohesive_energy_eV_per_atom": 6.54, "band_gap_eV": 3.45, "gap_is_direct": false, "least_direct_gap_eV": 3.53, "density_g_per_cm3": 9.11, "volume_Å3_per_atom": 13.36, "magnetic_order": "antiferromagnetic", "kind_of_order_is_decided_in_this_method": true, "net_moment_μB_per_formula_unit": 0.0, "formation_energy_with_spin_orbit_eV_per_atom": -2.842, "band_gap_with_spin_orbit_eV": 3.08, "dimensions_of_bonding": 3, "is_polar": false, "nearest_neighbours_Å": {"C–O": 1.27, "Cm–O": 2.36}, "neighbours": {"Cm": "8 O at 2.36 to 2.80 Å [distorted CmO₈ cube]", "C": "3 O (1 at 1.27 and 2 at 1.29 Å)", "O1": "1 C at 1.27 Å and 2 Cm at 2.50 Å", "O2": "4 Cm (2 at 2.36, 1 at 2.37 and 1 at 2.38 Å)", "O3": "1 C at 1.29 Å and 3 Cm (2 at 2.56 and 1 at 2.80 Å)"}, "shortest_distances_of_other_pairs_Å": {"Cm–C": 3.07, "Cm–Cm": 3.73}, "lowest_mixture_of_other_formulas": [{"formula": "Cm2O3", "space_group": "Ia-3", "share_of_atoms": 0.625, "formation_energy_eV_per_atom": -3.499, "structure_is_by_analogy": true}, {"formula": "CO2", "space_group": "Pa-3", "share_of_atoms": 0.375, "formation_energy_eV_per_atom": -1.365, "structure_is_from": "the Materials Project"}], "energy_above_that_mixture_meV_per_atom": -165}, "structure": {"cell": {"a": 3.893, "b": 7.035, "c": 15.606}, "sites": [["Cm", "8f", 0, 0.164, 0.0943], ["C", "4c", 0, 0.4298, 0.25], ["O", "4c", 0, 0.2492, 0.25], ["O", "8f", 0, 0.1642, 0.5575], ["O", "8f", 0, 0.4833, 0.6772]], "relaxed_in": "r²SCAN", "before_relaxation": {"source": "a guess, made by putting other elements into another crystal's structure, with its cell estimated from like compounds, by learned potentials and a fit to DFT's volumes", "space_group": "Cmcm", "cell": {"a": 3.911, "b": 7.027, "c": 15.649}, "sites": [["Cm", "8f", 0, 0.1649, 0.0945], ["C", "4c", 0, 0.4262, 0.25], ["O", "4c", 0, 0.2451, 0.25], ["O", "8f", 0, 0.1646, 0.5575], ["O", "8f", 0, 0.4873, 0.6772]]}}, "notes_on_the_results": {"notes": ["Through its 8 O, Cm shares edges with 9 Cm and 1 C, and corners with 1 Cm and 2 C. Through its 3 O, C shares edges with 2 Cm, and corners with 4 Cm.", "The formation energy is relative to antiferromagnetic distorted double hcp Cm, graphite and O₂ molecules.", "Another structure of this formula, one built by analogy with a form of Dy₂CO₅, in space group Ama2, lies 2 meV per atom above the crystal, which counts as a tie, and has nearly the same volume.", "The relaxed crystal is itself among the listed phases, one built by analogy with a form of Nd₂CO₅.", "Its band edges weren't searched for again with spin–orbit coupling, so its gap with that may be too wide."]}, "run_times": {"relaxation_and_ground_state": ["r²SCAN single point, 12 runs (spin-polarised): from 18 s (16 atoms, 30 k-points, light settings) to 64 s (32 atoms, 18 k-points, light settings) on 4 vCPUs, summing to 7.1 min.", "r²SCAN single point, 6 runs (spin-polarised): from 24 s (32 atoms, 24 k-points, light settings) to 60 s (32 atoms, 96 k-points) on 16 vCPUs (Intel Xeon), summing to 3.8 min.", "r²SCAN relaxation (16 atoms, 48 k-points, spin-polarised, 7 steps): 70 s on 16 vCPUs (Intel Xeon).", "r²SCAN single point with band energies, 4 runs (32 atoms, spin-polarised): from 12 s (16 k-points, bands at 12 k-points) to 1.7 min (96 k-points, bands at 65 k-points) on 16 vCPUs, summing to 3.7 min.", "r²SCAN+SOC single point with band energies (32 atoms, 16 k-points, bands at 12 k-points): 3.2 min on 16 vCPUs (AMD EPYC).", "Together these used 3.7 vCPU-hours."]}}